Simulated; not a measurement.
{"formula": "K2VF5·H2O", "space_group": "C2/c", "property": "Bader charges", "method": {"name": "r²SCAN+U (U = 1 eV on V), with Bader's analysis of the density", "program": "our DFT code", "known_error": "In our tests on over 100 crystals, our DFT code's and VASP's mean charges of an element differed by 0.01 e in the median, and by about 0.3 e at most, in perchlorates, where our DFT code's match a calculation with all the electrons."}, "notes": ["A Bader charge is not an oxidation state: in a salt it's usually smaller, and in an alloy it also counts how the atoms share the space.", "Our own script averages the atoms' charges, and gives any maximum of the density on a bond between two like atoms of a non-metal or metalloid to those atoms.", "The remaining notes are on the crystal's structure and ground state.", "In our tests on five chlorides and bromides, the gap in r²SCAN with a U was up to 1.5 eV too narrow. We have tested no fluoride, whose gap may be several eV too narrow.", "r²SCAN+U can choose the wrong magnetic order, or give one to a crystal that really has none."], "caution": "The crystal's structure or ground state is in some doubt; see the notes after the results.", "values": {"mean_charges_e": {"K": 0.9, "V": 2.1, "O": -1.31, "H": 0.67, "F": -0.78}, "mean_basin_volumes_Å3": {"K": 19.4, "V": 7.8, "O": 17.8, "H": 1.5, "F": 16.2}}, "structure": {"cell": {"a": 9.617, "b": 7.991, "c": 7.845, "beta": 98.14}, "sites": [["K", "8f", 0.1994, 0.0047, 0.0367], ["V", "4e", 0, 0.2977, 0.25], ["O", "4e", 0, 0.5587, 0.25], ["H", "8f", 0.0297, 0.3729, 0.6574], ["F", "4e", 0, 0.0501, 0.25], ["F", "8f", 0.0807, 0.2958, 0.4893], ["F", "8f", 0.1846, 0.3036, 0.1865]], "relaxed_in": "r²SCAN+U (U = 1 eV on V)", "starting_structure": "a measured one from the Crystallography Open Database"}, "ground_state": {"method": "r²SCAN+U", "program": "our DFT code", "energy_above_hull_meV_per_atom": 0, "magnetic_order": "ferromagnetic", "kind_of_order_is_decided_in_this_method": false}, "notes_on_the_results": {"notes": ["The remaining notes are on the crystal's structure and ground state.", "The magnetic order is undecided, since the lowest states are too close to rank with confidence."]}, "run_times": {"this_property": ["Our DFT code, r²SCAN+U single point with Bader charges (22 atoms, 144 k-points, spin-polarised): 29 s on 16 vCPUs (AMD EPYC)."]}}